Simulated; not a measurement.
{"formula": "SrCaYBiO6", "space_group": "P222", "property": "electric field gradients and quadrupole couplings", "method": {"name": "r²SCAN", "program": "dft", "known_error": "In our tests on 74 crystals, 83 quadrupole couplings of various elements lay typically 10% from the measured ones, and within 25% four times in five, though small ones can be far off."}, "notes": ["The gradients are for atoms at rest. Vzz is the tensor's principal value of largest size. A coupling is the size of eQVzz/h, for the isotope's tabulated quadrupole moment Q (Stone, IAEA, INDC(NDS)-0833, 2021, and for Bi arXiv:2503.19488). A site's number counts its element's sites in the structure's order. The gradients are calculated with harder PAW data than usual, which can change the gradients at elements other than Bi by about a tenth.", "Spin–orbit coupling is left out, which can move the gradients at and beside Bi. In our tests it moved some heavy elements' by next to nothing, and Bi's in Bi₂Se₃ by over half.", "The remaining notes are on the crystal's structure and ground state.", "The gap in r²SCAN is typically 20 to 30% too narrow, by our tests."], "caution": "The crystal's structure or ground state is in some doubt; see the notes after the results.", "values": {"sites": {"Sr1": {"Vzz_1e21_V_per_m2": -3.91, "asymmetry": 0.46, "isotope": "87Sr", "quadrupole_coupling_size_MHz": 28.9, "highest_NQR_line_MHz": 4.73}, "Sr2": {"Vzz_1e21_V_per_m2": 13.0, "asymmetry": 0.28, "isotope": "87Sr", "quadrupole_coupling_size_MHz": 95.6, "highest_NQR_line_MHz": 15.8}, "Sr3": {"Vzz_1e21_V_per_m2": 15.5, "asymmetry": 0.36, "isotope": "87Sr", "quadrupole_coupling_size_MHz": 114, "highest_NQR_line_MHz": 18.8}, "Sr4": {"Vzz_1e21_V_per_m2": -4.18, "asymmetry": 0.13, "isotope": "87Sr", "quadrupole_coupling_size_MHz": 30.9, "highest_NQR_line_MHz": 5.14}, "Ca1": {"Vzz_1e21_V_per_m2": 9.44, "asymmetry": 0.01, "isotope": "43Ca", "quadrupole_coupling_size_MHz": 9.31, "highest_NQR_line_MHz": 2.0}, "Ca2": {"Vzz_1e21_V_per_m2": 7.7, "asymmetry": 0.2, "isotope": "43Ca", "quadrupole_coupling_size_MHz": 7.59, "highest_NQR_line_MHz": 1.62}, "Ca3": {"Vzz_1e21_V_per_m2": 9.89, "asymmetry": 0.07, "isotope": "43Ca", "quadrupole_coupling_size_MHz": 9.75, "highest_NQR_line_MHz": 2.09}, "Ca4": {"Vzz_1e21_V_per_m2": 6.53, "asymmetry": 0.32, "isotope": "43Ca", "quadrupole_coupling_size_MHz": 6.44, "highest_NQR_line_MHz": 1.37}, "Y": {"Vzz_1e21_V_per_m2": 1.16, "asymmetry": 0.58}, "Bi": {"Vzz_1e21_V_per_m2": 2.59, "asymmetry": 0.39, "Vzz_axis": "towards a neighbouring O", "isotope": "209Bi", "quadrupole_coupling_size_MHz": 26.4, "highest_NQR_line_MHz": 4.35}, "O1": {"Vzz_1e21_V_per_m2": 7.96, "asymmetry": 0.32, "isotope": "17O", "quadrupole_coupling_size_MHz": 4.93, "highest_NQR_line_MHz": 1.45}, "O2": {"Vzz_1e21_V_per_m2": 8.2, "asymmetry": 0.21, "isotope": "17O", "quadrupole_coupling_size_MHz": 5.07, "highest_NQR_line_MHz": 1.51}, "O3": {"Vzz_1e21_V_per_m2": 8.35, "asymmetry": 0.26, "isotope": "17O", "quadrupole_coupling_size_MHz": 5.17, "highest_NQR_line_MHz": 1.53}, "O4": {"Vzz_1e21_V_per_m2": 8.1, "asymmetry": 0.25, "isotope": "17O", "quadrupole_coupling_size_MHz": 5.02, "highest_NQR_line_MHz": 1.49}, "O5": {"Vzz_1e21_V_per_m2": 8.07, "asymmetry": 0.3, "isotope": "17O", "quadrupole_coupling_size_MHz": 5.0, "highest_NQR_line_MHz": 1.47}, "O6": {"Vzz_1e21_V_per_m2": 8.02, "asymmetry": 0.23, "isotope": "17O", "quadrupole_coupling_size_MHz": 4.96, "highest_NQR_line_MHz": 1.47}}}, "structure": {"cell": {"a": 8.361, "b": 8.344, "c": 8.33}, "sites": [["Sr", "1a", 0, 0, 0], ["Sr", "1b", 0.5, 0, 0], ["Sr", "1d", 0, 0, 0.5], ["Sr", "1h", 0.5, 0.5, 0.5], ["Ca", "1c", 0, 0.5, 0], ["Ca", "1e", 0.5, 0.5, 0], ["Ca", "1f", 0.5, 0, 0.5], ["Ca", "1g", 0, 0.5, 0.5], ["Y", "4u", 0.2503, 0.2525, 0.7494], ["Bi", "4u", 0.2499, 0.2533, 0.2508], ["O", "4u", 0.0074, 0.2183, 0.2964], ["O", "4u", 0.2186, 0.4925, 0.3149], ["O", "4u", 0.3084, 0.2018, 0.4911], ["O", "4u", 0.1964, 0.301, 0.0087], ["O", "4u", 0.2726, 0.0088, 0.1971], ["O", "4u", 0.4915, 0.2961, 0.198]], "relaxed_in": "r²SCAN", "starting_structure": "a calculated one from the Materials Project"}, "ground_state": {"method": "r²SCAN", "program": "dft", "energy_above_hull_meV_per_atom": 33, "magnetic_order": "none"}, "notes_on_the_results": {"notes": ["By Löwdin's projections, Bi's p orbital along the axis of Vzz holds 0.57 electrons, and the two across it 0.57 each on average. These counts move charge from anions to cations, so they compare only between sites with like neighbours, and to about 0.03 electron. In our tests an imbalance of under 0.2 electron followed the gradient poorly.", "The remaining notes are on the crystal's structure and ground state.", "The crystal's relaxation moved far from the starting structure.", "Another structure of this formula, one from the Materials Project in space group P-1, lies 30 meV per atom below the crystal."]}, "run_times": {"this_property": ["r²SCAN single point with electric field gradients (40 atoms, 96 k-points, 800 eV cutoff): 2.2 min on 16 vCPUs (Intel Xeon).", "r²SCAN single point (40 atoms, 96 k-points): 79 s on 16 vCPUs (Intel Xeon).", "Together these used 56 vCPU-minutes."]}}